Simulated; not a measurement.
{"formula": "Cs2PdBi2", "space_group": "Cmcm", "property": "orbital make-up of the electronic states", "method": {"name": "r²SCAN+rVV10, with Löwdin's projections of the states", "program": "our DFT code", "known_error": "In our tests on 61 crystals, our DFT code and VASP agreed within 0.05 eV on a centre and 1 point on a share nine times in ten, but another choice of orbitals often changes a share by 10 to 60% of itself, and typically moves a centre by 0.1 eV, or by 0.3 for an early metal's d and 0.7 for a metal's p."}, "notes": ["Our DFT code projects the states on free atoms' orbitals, made orthogonal by Löwdin's method, and our own script averages over energy, so counts and shares are approximate.", "A shell's centre is the mean energy of the middle 80% of its filled states, over all its element's atoms, and its marks are the means around their 10% and 90% points. Its count includes its share of the bonds, so a formally empty shell has one too.", "Energies are from the valence-band top, and states are counted down to −12 eV, or −17 for Cs 5p, Bi 6s and Bi 6p. A shell may have gaps between its marks, so its centre is a mean and needn't be a level. Weight in a distant band can pull a mark far out, and the centre too.", "The shares of the highest filled and the lowest empty state are means over any states that are degenerate with them. Those within 0.3 eV can differ, since a flatter band nearby can outweigh that state.", "The rest of the states lies in shells that aren't named, such as most elements' outer s, or in no orbital, as between the atoms. Most metals' empty p shells aren't projected on, so their neighbours' counts and shares take in part of that weight.", "The empty d shell of Cs isn't projected on, so the other atoms' shares take in part of that weight.", "These states are calculated without spin–orbit coupling, which would split Bi 6p and Cs 5p."], "caution": "The crystal's structure or ground state is in some doubt; see the notes after the results.", "values": {"filled_shells": {"Cs 5p": {"electrons_per_atom": 6.0, "centre_eV": -9.39, "lower_mark_eV": -9.9, "upper_mark_eV": -9.0}, "Pd 4d": {"electrons_per_atom": 9.4, "centre_eV": -1.95, "lower_mark_eV": -3.1, "upper_mark_eV": -0.6}, "Bi 6s": {"electrons_per_atom": 1.8, "centre_eV": -10.15, "lower_mark_eV": -11.5, "upper_mark_eV": -7.5}, "Bi 6p": {"electrons_per_atom": 3.8, "centre_eV": -1.48, "lower_mark_eV": -4.0, "upper_mark_eV": -0.2}}, "shares_within_0.3_eV_of_the_valence_band_top_percent": {"Bi 6p": 63, "Pd 4d": 28, "the rest": 8}, "shares_within_0.3_eV_of_the_conduction_band_bottom_percent": {"Bi 6p": 74, "Pd 4d": 5, "Bi 6s": 3, "the rest": 19}, "shares_of_the_highest_filled_state_percent": {"Bi 6p": 82, "Pd 4d": 13, "the rest": 5}, "shares_of_the_lowest_empty_state_percent": {"Bi 6p": 58, "Bi 6s": 12, "Pd 4d": 1, "the rest": 29}}, "structure": {"cell": {"a": 7.584, "b": 15.172, "c": 6.929}, "sites": [["Cs", "4c", 0, 0.1933, 0.25], ["Cs", "4c", 0, 0.6081, 0.25], ["Pd", "4a", 0, 0, 0], ["Bi", "8g", 0.195, 0.8986, 0.25]], "relaxed_in": "r²SCAN+rVV10", "starting_structure": "a calculated one from the Materials Project"}, "ground_state": {"method": "r²SCAN+rVV10", "program": "our DFT code", "energy_above_hull_meV_per_atom": 0, "magnetic_order": "none"}, "notes_on_the_results": {"notes": ["The highest energy at which Cs 5p holds most of the states is −8.77 eV, and the next band begins 4.95 eV above that.", "The remaining notes are on the crystal's structure and ground state.", "Spin–orbit coupling narrows the gap in r²SCAN+rVV10 little, if at all. In our tests on such compounds of Pb, Bi or Po, that gap was typically 20 to 30% narrower than HSE06's, which may itself be too wide."]}, "run_times": {"this_property": ["Our DFT code, r²SCAN+rVV10 single point with density of states (10 atoms, 5×5×5 k-mesh, 8×8×8 k-mesh for the density of states): 29 s on 16 vCPUs (AMD EPYC)."]}}